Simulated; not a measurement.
{"formula": "Be2TeS", "space_group": "I-42d", "property": "lattice thermal conductivity", "of": {"temperature_K": 300}, "method": {"name": "the phonons' Boltzmann equation with three-phonon, four-phonon and isotope scattering, and wave-like tunnelling between branches, on forces from r²SCAN", "program": "The DFT code, phono3py 4.13 and FourPhonon 1.3, with our own scripts for the force constants", "known_error": "In our test of r²SCAN near 300 K on 44 crystals that are bonded in three dimensions, it lay typically 13% above single crystals' measured values and 50% above polycrystals', and one in ten was off by a factor of 2."}, "notes": ["Te and S are ordered here on sites with like surroundings, over which a real sample may mix them at random. The conductivity is the ordered model's. Scattering by disorder is left out, so the disordered alloy's may be several times lower, above all where it mixes unlike masses.", "The conductivity is a mean over directions, for the perfect lattice as it is at 0 K, whether or not that survives to this temperature.", "The force constants were fitted to the forces in 140 randomly displaced supercells, with Born charges found by perturbation theory with r²SCAN.", "The strongest bonds set the cubic forces' share, which says little of a loosely held atom.", "The carriers' medians are weighted by the heat that each mode carries, and that of the free path needn't be the product of the other two. These medians follow whichever modes still carry the heat, so more scattering can raise them.", "Branches are counted from the lowest at each wavevector.", "The phonons' mesh has 1,210 wavevectors, and a listed mode's share of the heat is that of all its equivalent wavevectors together. The modes nearest Γ also stand for the longer waves that the mesh misses, so their shares, and those of the lowest frequencies, depend on the mesh.", "The grains' walls are taken to scatter every phonon. The values by axis within one grain have the bulk crystal's tunnelling.", "Wavevectors q are in the reciprocal axes of the conventional cell.", "The values leave out spin–orbit coupling.", "The remaining notes are on the crystal's structure and ground state.", "The gap in r²SCAN is typically 20 to 30% too narrow, by our tests.", "With spin–orbit coupling a gap in r²SCAN is usually too narrow, so it needn't be nearer the real one than the gap without."], "values": {"conductivity_W_per_m_K": 32, "conductivity_by_axis_W_per_m_K": {"a": 31, "b": 31, "c": 35}, "isotopically_pure_conductivity_W_per_m_K": 37, "conductivity_in_100_nm_grains_W_per_m_K": 10, "conductivity_by_axis_within_one_100_nm_grain_W_per_m_K": {"a": 9.8, "b": 9.8, "c": 11}, "frequency_below_which_heat_is_carried_in_100_nm_grains_cm-1": {"50%": 87, "90%": 222}, "percent_of_heat_by_the_lowest_three_branches_in_100_nm_grains": 68, "lattice_thermal_diffusivity_mm2_per_s": 18, "isochoric_heat_capacity_MJ_per_m3_K": 1.8, "heat_carriers": {"median_free_path_nm": 360, "median_speed_km_per_s": 3.2, "median_lifetime_ps": 110, "percent_of_heat_capacity_that_carries_half_the_heat": 0.84}, "frequency_below_which_heat_is_carried_cm-1": {"50%": 53, "90%": 118}, "percent_of_heat_by_frequency_cm-1": {"0 to 40": 26, "40 to 60": 27, "60 to 80": 21, "80 to 100": 12, "100 to 120": 5, "120 to 140": 4, "140 to 160": 0, "160 to 180": 0, "180 to 200": 1, "over 200": 5}, "percent_of_heat_by_branch": {"1": 41, "2": 24, "3": 23, "4": 3, "5": 2, "6": 2, "7 to 24": 5}, "modes_that_carry_the_most_heat": [{"branch": 3, "at": "q = (1/11, 0, 0)", "equivalent_wavevectors": 4, "frequency_cm-1": 32, "speed_km_per_s": 5.5, "lifetime_ps": 340, "percent_of_heat": 5.2}, {"branch": 1, "at": "q = (1/11, 0, 1/5)", "equivalent_wavevectors": 8, "frequency_cm-1": 26, "speed_km_per_s": 3.0, "lifetime_ps": 560, "percent_of_heat": 4.9}, {"branch": 3, "at": "q = (1/11, 0, 1/5)", "equivalent_wavevectors": 8, "frequency_cm-1": 52, "speed_km_per_s": 5.6, "lifetime_ps": 120, "percent_of_heat": 3.7}, {"branch": 1, "at": "q = (2/11, 1/11, 1/5)", "equivalent_wavevectors": 16, "frequency_cm-1": 47, "speed_km_per_s": 3.2, "lifetime_ps": 180, "percent_of_heat": 2.6}, {"branch": 2, "at": "q = (1/11, 0, 1/5)", "equivalent_wavevectors": 8, "frequency_cm-1": 35, "speed_km_per_s": 4.0, "lifetime_ps": 150, "percent_of_heat": 2.3}, {"branch": 3, "at": "q = (0, 0, 1/5)", "equivalent_wavevectors": 2, "frequency_cm-1": 35, "speed_km_per_s": 5.4, "lifetime_ps": 250, "percent_of_heat": 2.1}, {"branch": 2, "at": "q = (1/11, 1/11, 1/5)", "equivalent_wavevectors": 8, "frequency_cm-1": 35, "speed_km_per_s": 3.3, "lifetime_ps": 240, "percent_of_heat": 2.1}, {"branch": 1, "at": "q = (1/11, 1/11, 1/5)", "equivalent_wavevectors": 8, "frequency_cm-1": 34, "speed_km_per_s": 3.1, "lifetime_ps": 260, "percent_of_heat": 2.0}], "heat_capacity_weighted_anharmonic_linewidth_percent_of_frequency": 0.42, "cubic_forces_at_classical_thermal_displacements_percent_of_harmonic": 16, "four_phonon_percent_of_heat_carrying_phonons_scattering": 3, "tunnelling_percent_of_conductivity": 0}, "structure": {"cell": {"a": 5.266, "c": 10.492}, "sites": [["Be", "8d", 0.2965, 0.25, 0.125], ["Te", "4a", 0, 0, 0], ["S", "4b", 0, 0, 0.5]], "relaxed_in": "r²SCAN", "starting_structure": "a calculated one from the Alexandria database"}, "ground_state": {"method": "r²SCAN", "program": "dft", "energy_above_hull_meV_per_atom": 72, "magnetic_order": "none"}, "notes_on_the_results": {"notes": ["The conductivity would be 4% higher without four-phonon scattering, and unchanged in the relaxation-time approximation.", "Our own correction for the longest sound waves, which phono3py's mesh samples poorly, gives 13% of the conductivity.", "By the fitted force constants, the lowest optical mode at Γ is 127 cm⁻¹, moving the atoms mostly perpendicular to c, with 93% of its kinetic energy on Te; and the lowest mode of the waves that double the cell, at q = (1/2, 0, 1/2), is 88 cm⁻¹, with 93% of its kinetic energy on Te.", "A separate calculation of its harmonic spectrum, by frozen waves, found no imaginary mode at its own wavevectors."]}, "run_times": {"this_property": ["Drawing of randomly displaced supercells: 1 s on 4 vCPUs (Intel Xeon).", "r²SCAN single point, 70 runs: from 6 s to 16 s (both of those: 40 atoms, 12 k-points) on 16 vCPUs (AMD EPYC), summing to 13 min.", "r²SCAN single point, 74 runs: from 10 s (24 atoms, 16 k-points) to 27 s (40 atoms, 9 k-points) on 4 vCPUs (AMD EPYC), summing to 19 min.", "r²SCAN DFPT permittivity and Born charges with their ground state (8 atoms, 5×5×5 k-mesh, further k-points of its own for the field's response): 10 s on 16 vCPUs (AMD EPYC).", "phono3py and FourPhonon, phonon Boltzmann transport with three-phonon scattering and randomly sampled four-phonon processes, after a fit of force constants to given forces (8 atoms, 1,210 three-phonon q-points): 3.0 min on 16 vCPUs (AMD EPYC).", "Together these used 5.5 vCPU-hours."]}}